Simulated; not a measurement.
{"formula": "CuGa2AsSe2", "space_group": "I-4m2", "property": "surface energy and band edges", "of": {"face": "(0 0 1)", "termination": "half a plane of Cu, with Se at 1.36 Å beneath it as cut"}, "method": {"name": "r²SCAN on a slab, with HSE06 for the band edges that are marked so", "program": "dft", "known_error": "In our tests on ten faces, ionisation energies were on average 0.4 eV off in HSE06 and 0.8 in r²SCAN, and up to 1.1 and 1.7 too low (MgO), and seven faces' affinities 0.3 and 0.4 eV off on average, and up to 0.9 and 1.2; the surface energy is untested."}, "notes": ["The cut leaves half of one plane on each side, and a face that ends in a whole plane can have very different values.", "The cut breaks 12.7 Cu–Se (2.40 Å) bonds per nm², for the two new faces together.", "The slab is bare and stoichiometric. A learned potential (PET-OMat) chose its cut and starting positions, from which r²SCAN relaxed it, with its middle held. A reconstruction may have been missed.", "The remaining notes are on the crystal's structure and ground state.", "r²SCAN puts Cu's and Ag's filled d levels too high, so such a compound's gap is typically 0.6 to 1.1 eV too narrow, and can close."], "caution": "Some of these results are doubtful; see the notes after them.", "values": {"surface_energy_J_per_m2": 0.35, "ionisation_energy_eV": 4.71, "electron_affinity_eV": 4.52, "ionisation_energy_hse06_eV": 5.18, "electron_affinity_hse06_eV": 4.29, "gap_at_face_eV": 0.19, "tensile_surface_stress_averaged_over_directions_N_per_m": 0.0, "outer_atoms_move_out_from_slab_middle_A": {"Cu": -1.14}}, "structure": {"cell": {"a": 3.963, "c": 16.921}, "sites": [["Cu", "2a", 0, 0, 0], ["Ga", "4e", 0, 0, 0.3337], ["As", "2c", 0, 0.5, 0.25], ["Se", "4f", 0, 0.5, 0.5803]], "relaxed_in": "r²SCAN", "starting_structure": "a calculated one, made by putting other elements into a structure from the Materials Project or the Crystallography Open Database and relaxing it with the learned potential PET-OMat", "slab": {"atoms": 36, "thickness_A": 25.4, "surface_cell": {"a": 5.6, "b": 5.6, "gamma": 90.0}}}, "ground_state": {"method": "r²SCAN", "program": "dft", "energy_above_hull_meV_per_atom": 12, "magnetic_order": "none"}, "notes_on_the_results": {"notes": ["Relaxing moves Cu atoms by up to 1.1 Å, so the values are of a face that has rearranged, and may no longer end as it was cut."]}, "run_times": {"this_property": ["The learned potential PET-OMat, first guess at the structure, which DFT may not use (6 atoms): 12 s on 4 vCPUs (Intel Xeon).", "The learned potential PET-OMat, screening and relaxations of candidate slabs, 3 runs (at most 128 atoms): from 24 s (1 face) to 3.0 min (13 faces) on 16 vCPUs, summing to 4.2 min.", "r²SCAN relaxation in a fixed cell, 7 runs (cell with vacuum): from 12 s (24 atoms, 16 k-points, 4 steps) to 4.5 min (54 atoms, 30 k-points, 7 steps) on 16 vCPUs (AMD EPYC), summing to 10 min.", "r²SCAN single point, 5 runs: from 24 s (24 atoms, 9 k-points, cell with vacuum) to 60 s (36 atoms, 6 k-points, cell with vacuum) on 4 vCPUs, summing to 3.1 min.", "r²SCAN single point, 7 runs: from 29 s (36 atoms, 25 k-points, cell with vacuum) to 3.9 min (54 atoms, 56 k-points, cell with vacuum) on 16 vCPUs (AMD EPYC), summing to 9.3 min.", "r²SCAN single point with band energies, 3 runs (cell with vacuum): from 67 s (36 atoms, 25 k-points, bands at 28 k-points) to 4.2 min (54 atoms, 56 k-points, bands at 21 k-points) on 16 vCPUs (AMD EPYC), summing to 7.6 min.", "r²SCAN single point with band energies, 2 runs (6 atoms, bands at 1 k-point): 10 s (144 k-points) and 11 s (147 k-points) on 4 vCPUs (AMD EPYC).", "HSE06 single point with band energies, 2 runs (6 atoms, 147 k-points): 27 s (bands at 3 k-points) and 30 s (bands at 1 k-point) on 16 vCPUs (AMD EPYC).", "HSE06 single point, 3 runs: from 22 s (6 atoms, 147 k-points) to 89 min (36 atoms, 6 k-points, cell with vacuum) on 16 vCPUs (AMD EPYC), summing to 93 min.", "HSE06 single point, unfinished (36 atoms, 12 k-points, cell with vacuum): 5.0 h on 16 vCPUs (AMD EPYC).", "Together these used 114 vCPU-hours.", "These runs were for 3 cuts of its faces together."]}}